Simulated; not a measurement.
{"formula": "AgAuCl4", "space_group": "C2/c", "property": "point defect", "of": {"defect": "interstitial H"}, "method": {"name": "HSE06 supercell at one k-point, with the atoms held where r²SCAN+rVV10 left them after a search in PBEsol, and corrected for its size", "program": "VASP 6.6.1, with our DFT code for the band gap and the permittivities, and pydefect 0.10.1 for the correction"}, "notes": ["Charges from +1 to −3 were calculated, in a supercell of 60 atoms whose images lie 11.8 Å apart. There, at one mean-value k-point, away from Γ, VASP relaxed 20 defect structures with PBEsol, and then, with r²SCAN+rVV10, the best at each charge that the defect held. A relaxation stops, often at its first step in the second functional, once it is predicted to gain under 4 meV more in the first or 8 meV in the second, and that gain is counted. One that runs out of steps may have up to 50 meV left. The size correction (after Kumagai and Oba) uses a static permittivity of 5.8 to 8.4 by axis.", "Only its likeliest places were calculated, so a lower one may have been missed.", "The remaining notes are on the crystal's structure and ground state.", "r²SCAN+rVV10 puts Cu's and Ag's filled d levels too high, so such a compound's gap is typically 1 to 2 eV too narrow, and can close."], "caution": "Some of these results are doubtful; see the notes after them.", "values": {"stable_charges": null, "transition_levels": null}, "structure": {"cell": {"a": 12.405, "b": 4.024, "c": 13.041, "beta": 117.84}, "sites": [["Ag", "4e", 0, 0.4836, 0.25], ["Au", "4a", 0, 0, 0], ["Cl", "8f", 0.1206, 0.016, 0.4087], ["Cl", "8f", 0.1404, 0.3197, 0.6502]], "relaxed_in": "r²SCAN+rVV10", "starting_structure": "a measured one from the Crystallography Open Database"}, "ground_state": {"method": "r²SCAN+rVV10", "program": "our DFT code", "energy_above_hull_meV_per_atom": 0, "magnetic_order": "none"}, "notes_on_the_results": {"notes": ["VASP then ran HSE06 on four of the defect's structures and on the perfect cell, with the atoms held. Those are the states that were stable in r²SCAN or might become so, and the hybrid hasn't tested any other charge. The valence-band top is the perfect cell's highest level, moved by r²SCAN's step from its k-point to the true top, and the gap of 1.8 eV is HSE06's by our DFT code. These values leave out spin–orbit coupling, which widens the ground state's gap by 0.03 eV.", "Its levels in HSE06 aren't settled, since not every run finished soundly.", "Counting from the valence-band top, the study from r²SCAN+rVV10's energies, in the same gap, has (+1/0) at 0.86 eV; (0/−1) unsettled at 1.75 eV. That study's energy at a charge of 0 isn't plain r²SCAN's, whose self-interaction tends to spread a carrier. The trapped electron's energy is taken from its orbital, as calculated in the same structure without that carrier. Not all of that study's levels are settled.", "These further numbers aren't settled. By HSE06's own states, at +1, 0 and −1, (+1/0) lies 0.70 eV below the conduction-band bottom, and (0/−1) lies 0.04 eV below the conduction-band bottom."], "on_the_method": {"known_error": "This sort of defect wasn't checked systematically, but donors' levels deeper than 0.1 eV were 0.3 eV from measured ones on average, and anion vacancies' 0.5 eV."}}, "run_times": {"this_property": ["Our DFT code, r²SCAN single point, 2 runs (12 atoms): 18 s (36 k-points) and 40 s (162 k-points) on 4 vCPUs (AMD EPYC).", "Our DFT code, r²SCAN single point with band energies (12 atoms, 108 k-points, bands at 146 k-points): 13 s on 16 vCPUs (AMD EPYC).", "Our DFT code, r²SCAN single point with band energies (12 atoms, 108 k-points, bands at 5 k-points): 27 s on 4 vCPUs (AMD EPYC).", "Our DFT code, HSE06 single point with band energies (12 atoms, 64 k-points, bands at 1 k-point): 3.6 min on 16 vCPUs (Intel Xeon).", "Our DFT code, r²SCAN single point with band energies (12 atoms, 100 k-points, bands at 4 k-points): 12 s on 4 vCPUs (Intel Xeon).", "Our DFT code, r²SCAN DFPT Γ-point phonons, permittivity and Born charges with their ground state (12 atoms, 162 k-points, further k-points of its own for the field's response): 90 s on 16 vCPUs (Intel Xeon).", "pydefect, finite-size charge corrections, 29 runs: 1 to 3 s each on 4 vCPUs, summing to 66 s.", "Its runs, timed or not, include those on the perfect crystal, and the semilocal search for the defect's structures."]}}